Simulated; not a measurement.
{"formula": "WCoB", "space_group": "Pnma", "property": "electric field gradients and quadrupole couplings", "method": {"name": "r²SCAN", "program": "dft", "known_error": "In our tests on 74 crystals, 83 quadrupole couplings of various elements lay typically 10% from the measured ones, and within 25% four times in five, though small ones can be far off."}, "notes": ["The gradients are for atoms at rest. Vzz is the tensor's principal value of largest size. A coupling is the size of eQVzz/h, for the isotope's tabulated quadrupole moment Q (Stone, IAEA, INDC(NDS)-0833, 2021).", "Spin–orbit coupling is left out, which can move the gradients at and beside W. In our tests it moved some heavy elements' by next to nothing, and Bi's in Bi₂Se₃ by over half.", "We haven't compared a gradient at W with measurement, so the known error doesn't cover it."], "caution": "Some of these results are doubtful; see the notes after them.", "values": {"sites": {"W": {"Vzz_1e21_V_per_m2": -12.0, "asymmetry": 0.5}, "Co": {"Vzz_1e21_V_per_m2": 2.53, "asymmetry": 0.48, "isotope": "59Co", "quadrupole_coupling_size_MHz": 25.7, "highest_NQR_line_MHz": 5.38}, "B": {"Vzz_1e21_V_per_m2": -0.3, "asymmetry": 0.39, "Vzz_axis": "along b", "isotope": "11B", "quadrupole_coupling_size_MHz": 0.298, "highest_NQR_line_MHz": 0.153}}}, "structure": {"cell": {"a": 5.696, "b": 3.232, "c": 6.572}, "sites": [["W", "4c", 0.027, 0.25, 0.1748], ["Co", "4c", 0.1425, 0.25, 0.5583], ["B", "4c", 0.2707, 0.25, 0.8748]], "relaxed_in": "r²SCAN", "starting_structure": "a measured one from the Crystallography Open Database"}, "ground_state": {"method": "r²SCAN", "program": "dft", "energy_above_hull_meV_per_atom": 0, "magnetic_order": "none"}, "notes_on_the_results": {"notes": ["By Löwdin's projections, B's p orbital along the axis of Vzz holds 0.98 electrons, and the two across it 0.96 each on average. These counts move charge from anions to cations, so they compare only between sites with like neighbours, and to about 0.03 electron. So small an imbalance says little about the gradient.", "At W and Co, a coarser mesh of k-points may change the gradient by up to a quarter, or by 0.04 × 10²¹ V/m² where it is small."]}, "run_times": {"this_property": ["r²SCAN single point with electric field gradients (12 atoms, 1,584 k-points): 18 s on 16 vCPUs (AMD EPYC).", "r²SCAN single point with electric field gradients (12 atoms, 720 k-points): 15 s on 4 vCPUs (AMD EPYC).", "r²SCAN single point (12 atoms, 720 k-points): 22 s on 4 vCPUs (AMD EPYC).", "Together these used 7.3 vCPU-minutes."]}}